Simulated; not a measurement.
{"formula": "Zr4FeAl", "space_group": "P4/mcc", "property": "relaxed structure and formation energy", "method": {"name": "r²SCAN", "program": "dft", "known_error": "On magnetic metals in our tests, it missed measured formation enthalpies by 0.08 eV per atom and volumes by 2% on average. Its competing phases and elements may have used any of our builds. Put on one zero, their energies agreed within 0.13 meV per atom in nine of ten, but about one magnetic run in fifty ended in another state."}, "notes": ["A learned potential took the relaxation's first steps, and DFT finished it. No distortion of lower symmetry was looked for, except any that an order of spins or orbitals brings, so the crystal may be unstable against one.", "The hull is built from a list of measured and predicted phases of these elements, in the same method. Most of those were relaxed by a learned potential and then loosely by DFT, which in a few left the potential's cell as it was.", "In our tests the cohesive energies of 22 transition metals missed by 0.4 eV per atom on average, and a compound carries its elements' errors in proportion.", "The states at the Fermi level are averaged over about 0.1 eV.", "The formation energy is relative to ω-Zr (lower in r²SCAN than its usual form), ferromagnetic bcc Fe and fcc Al.", "Our list of phases has no other structure of this formula, so none was compared.", "r²SCAN puts the magnetic metals Cr, Fe and Co too low in energy beside many of their compounds, so one that has been made can seem unstable, most of all where that element is among its competing phases. In our tests, the formation energies of CoSb, Co₂P, Zr₂Co, HfCo₂, FeGe, FeSi and Cr₃Si lay about 0.1 to 0.2 eV per atom above measured ones, but those of Pt's alloys with Cr or Fe (CrPt₃, FePt, FePt₃ and Fe₃Pt) lay about as far below.", "r²SCAN can give a metal moments that are too large, or that the real one lacks, and can choose the wrong order."], "caution": "Some of these results are doubtful; see the notes after them.", "values": {"formation_energy_eV_per_atom": -0.175, "energy_above_hull_meV_per_atom": 81, "cohesive_energy_eV_per_atom": 5.35, "band_gap_eV": 0.0, "states_at_fermi_level_per_eV_per_atom": 0.95, "unenhanced_sommerfeld_coefficient_mJ_per_K2_per_mol_of_atoms": 2.24, "density_g_per_cm3": 6.15, "volume_Å3_per_atom": 20.14, "magnetic_order": "antiferromagnetic", "kind_of_order_is_decided_in_this_method": false, "net_moment_μB_per_formula_unit": 0.0, "dimensions_of_bonding": 3, "is_polar": false, "nearest_neighbours_Å": {"Al–Al": 2.68, "Fe–Fe": 2.68, "Zr–Fe": 2.78}, "neighbours": {"Zr": "2 Fe at 2.78 Å, 2 Al at 2.94 Å and 11 Zr at 3.03 to 3.70 Å", "Fe": "2 Fe at 2.68 Å and 8 Zr at 2.78 Å", "Al": "2 Al at 2.68 Å and 8 Zr at 2.94 Å"}, "lowest_mixture_of_other_formulas": [{"formula": "Zr3Al", "space_group": "Pm-3m", "share_of_atoms": 0.667, "formation_energy_eV_per_atom": -0.309, "structure_is_from": "the Materials Project"}, {"formula": "ZrFe2", "space_group": "Fd-3m", "share_of_atoms": 0.25, "formation_energy_eV_per_atom": -0.199, "structure_is_from": "the Materials Project"}, {"formula": "Zr", "share_of_atoms": 0.083}], "energy_above_that_mixture_meV_per_atom": 81}, "structure": {"cell": {"a": 6.716, "c": 5.357}, "sites": [["Zr", "8m", 0.1493, 0.3305, 0], ["Fe", "2a", 0, 0, 0.25], ["Al", "2c", 0.5, 0.5, 0.25]], "relaxed_in": "r²SCAN", "before_relaxation": {"source": "a calculated one from the Alexandria database", "space_group": "P4/mcc", "cell": {"a": 6.589, "c": 5.54}, "sites": [["Zr", "8m", 0.1481, 0.3185, 0], ["Fe", "2a", 0, 0, 0.25], ["Al", "2c", 0.5, 0.5, 0.25]]}}, "notes_on_the_results": {"notes": ["The magnetic order is undecided, since the lowest states are too close to rank with confidence."]}, "run_times": {"relaxation_and_ground_state": ["The learned potential PET-OMat, first guess at the structure, which DFT may not use (12 atoms): 13 s on 4 vCPUs (AMD EPYC).", "r²SCAN single point, 9 runs (12 atoms): from 10 s (180 k-points, light settings) to 36 s (160 k-points, spin-polarised, light settings) on 4 vCPUs (AMD EPYC), summing to 3.5 min.", "r²SCAN single point, 12 runs (spin-polarised): from 12 s (24 atoms, 90 k-points, light settings) to 28 s (24 atoms, 96 k-points, light settings) on 16 vCPUs, summing to 4.0 min.", "r²SCAN relaxation, 2 runs (spin-polarised): 21 s (12 atoms, 160 k-points, 7 steps) and 22 s (24 atoms, 80 k-points, 4 steps) on 16 vCPUs (AMD EPYC).", "r²SCAN single point with band energies (24 atoms, 180 k-points, bands at 58 k-points, spin-polarised): 35 s on 16 vCPUs (AMD EPYC).", "Together these used 1.7 vCPU-hours."]}}